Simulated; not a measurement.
{"formula": "CsTlSO4", "space_group": "Cmcm", "property": "spin–orbit splittings at the band edges", "method": {"name": "r²SCAN with spin–orbit coupling", "program": "dft", "known_error": "In our tests on 11 semiconductors with no atom heavier than tellurium, r²SCAN's split-off energies were typically 5% under the measured ones (in Carrier and Wei, arXiv:cond-mat/0403409), while its gaps are usually too narrow, and its spin splittings have had only one test against measurement (Sakano et al., arXiv:1205.3005)."}, "notes": ["The bands, and so the gap, were made self-consistent with spin–orbit coupling, with no atom moved.", "The crystal has an inversion, which with time reversal keeps every level twofold, so no band's spins are split.", "The remaining notes are on the crystal's structure and ground state.", "The gap in r²SCAN is typically 20 to 30% too narrow, by our tests.", "With spin–orbit coupling a gap in r²SCAN is usually too narrow, so it needn't be nearer the real one than the gap without."], "structure": {"cell": {"a": 6.142, "b": 10.773, "c": 8.354}, "sites": [["Cs", "4c", 0, 0.3222, 0.25], ["Tl", "4a", 0, 0, 0], ["S", "4c", 0, 0.6648, 0.25], ["O", "8f", 0, 0.2557, 0.6054], ["O", "8g", 0.198, 0.5841, 0.25]], "relaxed_in": "r²SCAN", "starting_structure": "a calculated one from the Alexandria database"}, "values": {"r²SCAN_gap_without_the_coupling_eV": 3.65, "r²SCAN_gap_with_the_coupling_eV": 3.34, "valence_top_at": "Γ", "conduction_bottom_at": "Γ", "valence_spin_splitting_meV": 0, "valence_spin_splitting_coefficient_α_eV_Å": 0, "conduction_spin_splitting_meV": 0, "conduction_spin_splitting_coefficient_α_eV_Å": 0}, "ground_state": {"method": "r²SCAN", "program": "dft", "energy_above_hull_meV_per_atom": 33, "magnetic_order": "none"}, "notes_on_the_results": {"notes": ["Without the coupling, neither edge is a threefold level that lies clear of the other bands, so no split-off energy is given."]}, "run_times": {"this_property": ["r²SCAN+SOC single point with band energies (14 atoms, 45 k-points, with a search for the band edges over many further k-points): 18 s on 16 vCPUs (Intel Xeon)."]}}